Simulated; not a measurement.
{"formula": "Ta2Pd3Pt4", "space_group": "C2/m", "property": "optical response and colour of a metal", "method": {"name": "r²SCAN", "program": "dft", "known_error": "In our tests on 21 metals, its reflectance near 633 nm missed the measured one by 4 percentage points in the median, but by 19 to 28 in copper, TiN and AuAl₂, and in an earlier test by 38 in VN."}, "notes": ["The spectrum is that of independent particles, without local fields or spin–orbit coupling. The free electrons' damping isn't calculated, but taken as 0.1 eV. The transitions between bands are smeared by 0.1 eV, and their lifetimes, which would smooth peaks and dips, are left out.", "A reflectance is a flat surface's at normal incidence, and the colour is that of its mirror reflection in daylight. They and ε are means over polarisations. The film is free-standing and has that mean ε, and the sunlight is AM1.5G. The sphere is far smaller than the wavelength, and a value for a range is a mean over photon energy. The dip is the lowest clear local minimum from 390 to 750 nm, and its place is only rough.", "The lowest plasmon is taken as the first energy at which ε₁ rises through zero with an ε₂ under 2, or under 5 if that zero is sharp."], "values": {"unscreened_plasma_energy_of_free_electrons_eV": 3.51, "least_unscreened_plasma_energy_over_polarisations_eV": 2.97, "polarisation_of_plasmon_and_onset": "in the direction in which the crystal conducts best", "lowest_plasmon_eV": null, "interband_onset_eV": null, "reflectance_percent": {"450 nm": 53, "550 nm": 55, "633 nm": 54, "650 nm": 54}, "permittivity_at_633_nm": {"ε1": 11, "ε2": 27}, "dip_in_reflectance": {"wavelength_nm": 460, "reflectance_percent": 53}, "interband_ε2": {"0.5 eV": 66, "0.75 eV": 38, "1 eV": 32, "1.25 eV": 29, "1.5 eV": 29, "2 eV": 27, "3 eV": 25, "5 eV": 9.3}, "colour_CIELAB": {"L*": 79, "a*": 0, "b*": 1, "C*": 1}, "sunlight_absorbed_by_an_opaque_piece_percent": 43, "daylight_through_a_10_nm_film_percent": 16, "width_of_hyperbolic_range_eV": 0.0, "absorption_of_a_small_sphere_in_water_um2_per_um3": {"400 to 700 nm": 8.5, "700 to 1350 nm": 4.0}, "mean_interband_ε2_from_800_to_2500_nm": 35}, "structure": {"cell": {"a": 8.856, "b": 3.936, "c": 8.359, "beta": 108.11}, "sites": [["Ta", "4i", 0.3308, 0, 0.7726], ["Pd", "2a", 0, 0, 0], ["Pd", "4i", 0.3313, 0, 0.4441], ["Pt", "4i", 0.0013, 0, 0.3276], ["Pt", "4i", 0.3326, 0, 0.1086]], "relaxed_in": "r²SCAN", "starting_structure": "a calculated one from the Alexandria database"}, "ground_state": {"method": "r²SCAN", "program": "dft", "energy_above_hull_meV_per_atom": 34, "magnetic_order": "none"}, "notes_on_the_results": {"notes": ["The free electrons' plasma energy is 3.51 eV (3.8 along c, 3.6 along b and 3.0 perpendicular to the bc plane). The plasmon is given for light polarised in the direction in which the crystal conducts best. That polarisation's ε₁ first rises through zero at 0.86 eV, but with an ε₂ of 43 that is too damped to count as a plasmon. That polarisation has no plasmon up to 24 eV.", "Up to 8 eV, the mean ε₂ of the transitions between bands has a local peak of 31 at 3.4 eV. For light polarised in the direction in which the crystal conducts best, the ε₂ of the transitions between bands is already over 1 at 0.3 eV, the lowest energy that is looked at, so no onset is given.", "At 633 nm, depending on the polarisation, the reflectance runs from 52 to 56%, a contrast of 4 points.", "The absorption of a small sphere of it in water has no strong, clear peak between 0.5 and 5 eV, but rises to 51 μm² per μm³ by 5 eV. The sphere's plasmon needs ε₁ near −3.5 and a small ε₂.", "From 0.67 eV to 0.93 eV, ε₁ is negative for one polarisation and positive for another, and that is the widest of several such stretches. But to count as hyperbolic it has to be larger in size than ε₂ in both, and no such range is 0.05 eV wide. Within that stretch it comes nearest at 0.77 eV, where ε is −7.2 + 32i along b and 8.2 + 41i at 48° from a."]}, "run_times": {"this_property": ["r²SCAN single point with independent-particle optics (9 atoms, 480 k-points, 240-point k-mesh for the optics, 166 bands, k·p interpolation between the k-points): 3.6 min on 4 vCPUs (AMD EPYC)."]}}